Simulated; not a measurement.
{"formula": "Y2Cu2Zn15", "space_group": "R-3m", "property": "plasma frequency and Fermi velocity", "method": {"name": "r²SCAN", "program": "The DFT code and BoltzTraP2 26.3.1", "known_error": "In our tests on 28 metals, its plasma frequencies missed the measured ones by 13% in the median and were mostly too high, most of all in the magnets Fe and FeSn, at 1.7 and 2.6 times the measured."}, "notes": ["BoltzTraP2 interpolated the bands from 3984 irreducible k-points. The sums over the Fermi surface are at 300 K, without spin–orbit coupling. The plasma frequency is Drude's, unscreened. All electrons are taken to have one mean free path λ, which isn't calculated. Correlations that make electrons heavier are left out."], "structure": {"cell": {"a": 8.795, "c": 12.924}, "sites": [["Y", "6c", 0, 0, 0.3356], ["Cu", "6c", 0, 0, 0.0998], ["Zn", "9d", 0.5, 0, 0.5], ["Zn", "18f", 0.2897, 0, 0], ["Zn", "18h", 0.1643, 0.8357, 0.4861]], "relaxed_in": "r²SCAN", "starting_structure": "a calculated one from the Alexandria database"}, "values": {"plasma_frequency_eV": 4.13, "rms_fermi_velocity_1e5_m_per_s": 5.15, "resistivity_times_mean_free_path_1e-16_ohm_m2": 16.2, "lowest_plasma_frequency_eV": 3.92, "highest_plasma_frequency_eV": 4.52, "resistivity_times_mean_free_path_along_best_axis_1e-16_ohm_m2": 13.6, "resistivity_times_mean_free_path_along_worst_axis_1e-16_ohm_m2": 17.9}, "ground_state": {"method": "r²SCAN", "program": "dft", "energy_above_hull_meV_per_atom": 29, "magnetic_order": "none"}, "notes_on_the_results": {"notes": ["The plasma frequency is 3.92 eV in the ab plane and 4.52 along c, with a root mean square of 4.13. On their own k-mesh, these sums have 0.37 states per eV and atom at the Fermi level.", "The resistivity times λ is 17.9 × 10⁻¹⁶ Ω m² in the ab plane and 13.6 along c, with a harmonic mean of 16.2."]}, "run_times": {"this_property": ["r²SCAN single point with band energies, 14 runs (19 atoms, 175 k-points): from 6 s (bands at 44 k-points) to 1.9 min (bands at 1,328 k-points) on 16 vCPUs (AMD EPYC), summing to 14 min.", "BoltzTraP2, band interpolation and Boltzmann transport, 5 runs (19 atoms): from 4 s (5 bands, 44 irreducible k-points) to 20 s (6 bands, 1,572 irreducible k-points) on 4 vCPUs (AMD EPYC), summing to 48 s.", "BoltzTraP2, band interpolation and Boltzmann transport (19 atoms, 6 bands, 3,984 irreducible k-points): 70 s on 32 vCPUs (AMD EPYC).", "Together these used 4.4 vCPU-hours."]}}